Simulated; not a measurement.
{"formula": "BaIn3Sn", "space_group": "Cmcm", "property": "optical response and colour of a metal", "method": {"name": "r²SCAN", "program": "dft", "known_error": "In our tests on 21 metals, its reflectance near 633 nm missed the measured one by 4 percentage points in the median, but by 19 to 28 in copper, TiN and AuAl₂, and in an earlier test by 38 in VN."}, "notes": ["The spectrum is that of independent particles, without local fields or spin–orbit coupling. The free electrons' damping isn't calculated, but taken as 0.1 eV. The transitions between bands are smeared by 0.1 eV, and their lifetimes, which would smooth peaks and dips, are left out.", "A reflectance is a flat surface's at normal incidence, and the colour is that of its mirror reflection in daylight. They and ε are means over polarisations. The film is free-standing and has that mean ε, and the sunlight is AM1.5G. The sphere is far smaller than the wavelength, and a value for a range is a mean over photon energy.", "The lowest plasmon is taken as the first energy at which ε₁ rises through zero with an ε₂ under 2, or under 5 if that zero is sharp. The strongest peak of energy loss can lie far higher. Over 8 eV ε₁ often grazes zero, so the plasmon can be many eV wide, and another zero could have counted. Its energy hasn't been tested against measurement.", "The remaining notes are on the crystal's structure and ground state.", "r²SCAN puts grey tin, the reference for Sn, about 0.1 eV per atom too far below white tin, the metal (against the real difference in Mehl et al., arXiv:2010.07168). So a metal's formation energy can be about 0.1 eV too high for each Sn atom, as our fit to measured intermetallics also finds, with a wide scatter. That changes its energy above the hull only where elemental Sn is a competing phase."], "values": {"unscreened_plasma_energy_of_free_electrons_eV": 4.4, "least_unscreened_plasma_energy_over_polarisations_eV": 2.0, "polarisation_of_plasmon_and_onset": "along c", "lowest_plasmon_eV": 10.65, "interband_onset_eV": null, "reflectance_percent": {"450 nm": 64, "550 nm": 63, "633 nm": 59, "650 nm": 59}, "permittivity_at_633_nm": {"ε1": -0.28, "ε2": 27}, "interband_ε2": {"0.5 eV": 48, "0.75 eV": 30, "1 eV": 24, "1.25 eV": 25, "1.5 eV": 25, "2 eV": 27, "3 eV": 14, "5 eV": 4.5}, "plasmonic_quality_−ε1/ε2_at_633_nm": 0.01, "colour_CIELAB": {"L*": 83, "a*": -2, "b*": -2, "C*": 3}, "sunlight_absorbed_by_an_opaque_piece_percent": 37, "daylight_through_a_10_nm_film_percent": 16, "width_of_hyperbolic_range_eV": 0.08, "absorption_of_a_small_sphere_in_water_um2_per_um3": {"400 to 700 nm": 12, "700 to 1350 nm": 4.6}, "mean_interband_ε2_from_800_to_2500_nm": 28}, "structure": {"cell": {"a": 7.382, "b": 11.498, "c": 7.342}, "sites": [["Ba", "4c", 0, 0.2418, 0.25], ["In", "4c", 0, 0.6294, 0.25], ["In", "8e", 0.2588, 0, 0], ["Sn", "4c", 0, 0.8774, 0.25]], "relaxed_in": "r²SCAN", "starting_structure": "a calculated one from the Alexandria database"}, "ground_state": {"method": "r²SCAN", "program": "dft", "energy_above_hull_meV_per_atom": 17, "magnetic_order": "none"}, "notes_on_the_results": {"notes": ["The free electrons' plasma energy is 4.40 eV (5.1 along a, 2.0 along b and 5.3 along c). The plasmon is given for light polarised along c, where the crystal conducts best. With the transitions between bands, the lowest plasmon lies at 10.65 eV, where that polarisation's ε₁ rises through zero and ε₂, with the free electrons' part, is 0.26.", "For light polarised along c, the ε₂ of the transitions between bands is already over 1 at 0.3 eV, the lowest energy that is looked at, so no onset is given. A clear window, in which it stays under 1 just above the plasmon, is looked for only where the plasmon lies under 5 eV.", "At 633 nm, by axis, ε is −2.9 + 23i along a, 4.3 + 34i along b and −2.3 + 24i along c.", "The absorption of a small sphere of it in water has no strong, clear peak between 0.5 and 5 eV, but rises to 109 μm² per μm³ by 5 eV. The sphere's plasmon needs ε₁ near −3.5 and a small ε₂.", "From 0.67 eV to 0.75 eV the crystal is hyperbolic: ε₁ is negative for one polarisation and positive for another, and in both larger in size than ε₂. The loss matters least at 0.67 eV, where ε is −55 + 54i along a, 16 + 16i along b and −53 + 54i along c. Its lower end is set by the positive ε₁, and just beyond it ε is 16 + 16i along b. Its upper end is set by the negative ε₁, and just beyond it ε is −43 + 43i along a."]}, "run_times": {"this_property": ["r²SCAN single point with independent-particle optics (10 atoms, 192 k-points, 48-point k-mesh for the optics, 160 bands, k·p interpolation between the k-points): 99 s on 4 vCPUs (AMD EPYC)."]}}